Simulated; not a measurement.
{"formula": "CuAlS2", "space_group": "P-4m2", "property": "electric field gradients and quadrupole couplings", "method": {"name": "r²SCAN", "program": "dft", "known_error": "In our tests on 74 crystals, 83 quadrupole couplings of various elements lay typically 10% from the measured ones, and within 25% four times in five, though small ones can be far off."}, "notes": ["The gradients are for atoms at rest. Vzz is the tensor's principal value of largest size. A coupling is the size of eQVzz/h, for the isotope's tabulated quadrupole moment Q (Stone, IAEA, INDC(NDS)-0833, 2021).", "The remaining notes are on the crystal's structure and ground state.", "r²SCAN puts Cu's and Ag's filled d levels too high, so such a compound's gap is typically 0.6 to 1.1 eV too narrow, and can close."], "caution": "Some of these results are doubtful; see the notes after them.", "structure": {"cell": {"a": 3.709, "c": 5.326}, "sites": [["Cu", "1a", 0, 0, 0], ["Al", "1c", 0.5, 0.5, 0.5], ["S", "2g", 0, 0.5, 0.2529]], "relaxed_in": "r²SCAN", "starting_structure": "a calculated one from the Open Quantum Materials Database"}, "values": {"sites": {"Cu": {"Vzz_1e21_V_per_m2": -1.88, "asymmetry": 0.0, "Vzz_axis": "along c", "isotope": "63Cu", "quadrupole_coupling_size_MHz": 9.98, "highest_NQR_line_MHz": 4.99}, "Al": {"Vzz_1e21_V_per_m2": 0.63, "asymmetry": 0.0, "isotope": "27Al", "quadrupole_coupling_size_MHz": 2.22, "highest_NQR_line_MHz": 0.666}, "S": {"Vzz_1e21_V_per_m2": -4.86, "asymmetry": 0.82, "isotope": "33S", "quadrupole_coupling_size_MHz": 8.15, "highest_NQR_line_MHz": 4.51}}}, "ground_state": {"method": "r²SCAN", "program": "dft", "energy_above_hull_meV_per_atom": 13, "magnetic_order": "none"}, "notes_on_the_results": {"notes": ["By Löwdin's projections, Cu's d orbitals hold 9.83 electrons, and dxy + dx²−y² − (dxz + dyz)/2 − dz² is −0.01, with z along the axis of Vzz. These counts move charge from anions to cations, so they compare only between sites with like neighbours, and to about 0.03 electron. A positive imbalance makes Vzz more positive, but uneven p orbitals, which aren't counted, often outweigh it.", "Where the asymmetry is near 1, Vzz's sign and axis say little.", "The remaining notes are on the crystal's structure and ground state.", "The crystal lies 13 meV per atom above another structure of this formula, a measured one (COD 9009930) in space group I-42d."]}, "run_times": {"this_property": ["r²SCAN single point with electric field gradients (4 atoms, 490 k-points): 3 s on 4 vCPUs (AMD EPYC).", "r²SCAN single point (4 atoms, 490 k-points): 5 s on 4 vCPUs (AMD EPYC).", "Together these used 32 vCPU-seconds."]}}